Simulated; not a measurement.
{"formula": "Ca3Rh2Ga4", "space_group": "C2/m", "property": "electric field gradients and quadrupole couplings", "method": {"name": "r²SCAN", "program": "dft", "known_error": "In our tests on 74 crystals, 83 quadrupole couplings of various elements lay typically 10% from the measured ones, and within 25% four times in five, though small ones can be far off."}, "notes": ["The gradients are for atoms at rest. Vzz is the tensor's principal value of largest size. A coupling is the size of eQVzz/h, for the isotope's tabulated quadrupole moment Q (Stone, IAEA, INDC(NDS)-0833, 2021). A site's number counts its element's sites in the structure's order."], "caution": "Some of these results are doubtful; see the notes after them.", "values": {"sites": {"Ca1": {"Vzz_1e21_V_per_m2": -1.92, "asymmetry": 0.49, "isotope": "43Ca", "quadrupole_coupling_size_MHz": 1.9, "highest_NQR_line_MHz": 0.396}, "Ca2": {"Vzz_1e21_V_per_m2": -0.76, "asymmetry": 0.55, "isotope": "43Ca", "quadrupole_coupling_size_MHz": 0.748, "highest_NQR_line_MHz": 0.155}, "Rh": {"Vzz_1e21_V_per_m2": -2.49, "asymmetry": 0.83}, "Ga1": {"Vzz_1e21_V_per_m2": 5.65, "asymmetry": 0.99, "isotope": "69Ga", "quadrupole_coupling_size_MHz": 23.4, "highest_NQR_line_MHz": 13.5}, "Ga2": {"Vzz_1e21_V_per_m2": -3.86, "asymmetry": 0.57, "Vzz_axis": "along c (towards a neighbouring Rh)", "isotope": "69Ga", "quadrupole_coupling_size_MHz": 16.0, "highest_NQR_line_MHz": 8.4}}}, "structure": {"cell": {"a": 10.732, "b": 4.358, "c": 8.336, "beta": 103.97}, "sites": [["Ca", "2a", 0, 0, 0], ["Ca", "4i", 0.3833, 0, 0.3055], ["Rh", "4i", 0.3084, 0, 0.6395], ["Ga", "4i", 0.1065, 0, 0.4127], ["Ga", "4i", 0.2762, 0, 0.9237]], "relaxed_in": "r²SCAN", "starting_structure": "a calculated one from the Alexandria database"}, "ground_state": {"method": "r²SCAN", "program": "dft", "energy_above_hull_meV_per_atom": 48, "magnetic_order": "none"}, "notes_on_the_results": {"notes": ["By Löwdin's projections, Ga1's p orbital along the axis of Vzz holds 0.72 electrons, and the two across it 0.76 each on average; Ga2's p orbital along the axis of Vzz holds 0.80 electrons, and the two across it 0.82 each on average. These counts move charge from anions to cations, so they compare only between sites with like neighbours, and to about 0.03 electron. In our tests an imbalance of under 0.2 electron followed the gradient poorly.", "At Ca1, Ca2 and Rh, a coarser mesh of k-points may change the gradient by up to a quarter, or by 0.04 × 10²¹ V/m² where it is small.", "Where the asymmetry is near 1, Vzz's sign and axis say little."]}, "run_times": {"this_property": ["r²SCAN single point with electric field gradients, 2 runs (9 atoms): 30 s (1,152 k-points) and 50 s (2,430 k-points) on 16 vCPUs.", "r²SCAN single point (9 atoms, 480 k-points): 15 s on 16 vCPUs (AMD EPYC).", "Together these used 25 vCPU-minutes."]}}